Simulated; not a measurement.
{"formula": "KCu2(SO4)2(OH)2", "space_group": "C2/m", "property": "infrared spectrum", "method": {"name": "r²SCAN, from the harmonic vibrations at Γ and the Born charges, with those charges from Berry phases, and with the electronic permittivity in HSE06", "program": "dft", "known_error": "In our tests of r²SCAN on 200 measured infrared and Raman lines of 41 crystals, half of the frequencies were within 1.6% and nine in ten within 7%, soft ones worst, but no intensity was compared with a measurement; none of those tests was on a magnet."}, "notes": ["In our tests HSE06's electronic permittivity was 5% below the measured one in MnO, and 7 to 25% below PBEsol+U's in four oxides.", "By symmetry, the optical modes are 13Ag + 8Bg, seen in Raman spectra alone; and 11Au + 16Bu, seen in infrared spectra alone.", "Only a few kinds of bond are examined in naming a mode's motion, so it may also stretch others.", "The magnetic order has less symmetry than the atoms, and the modes are averaged over its domains, so any splitting that it causes is left out.", "The lines are at their harmonic, transverse frequencies. Stability away from Γ wasn't calculated. Intensities are areas, averaged over directions and for a mole of the formula as it's written. A relative one has the largest as 100, and is null where symmetry forbids the line. Brackets give the direction of the field that is absorbed. Only the main shares of the kinetic energy are given.", "Harmonic stretches of bonds to H lie several per cent above the real ones.", "The remaining notes are on the crystal's structure and ground state.", "r²SCAN can choose the wrong magnetic order, or give one to a crystal that really has none."], "caution": "Some of these results are doubtful; see the notes after them.", "values": {"infrared_active_lines": 27, "strongest_line_cm-1": 963, "its_intensity_km_per_mol": 2287, "total_intensity_km_per_mol": 10119, "highest_polar_longitudinal_frequency_cm-1": 3631, "lines": [{"frequency_cm-1": 76, "symmetry": "Au (∥ b)", "relative_intensity": 0, "raman_active": false, "kinetic_energy": "O 47%, K 31%, Cu 21%"}, {"frequency_cm-1": 116, "symmetry": "Bu (⊥ b)", "relative_intensity": 0, "raman_active": false, "kinetic_energy": "K 71%, Cu 22%"}, {"frequency_cm-1": 118, "symmetry": "Ag", "relative_intensity": null, "raman_active": true, "kinetic_energy": "O 73%, S 26%", "motion": "shifts SO₄ groups"}, {"frequency_cm-1": 121, "symmetry": "Au (∥ b)", "relative_intensity": 2, "raman_active": false, "kinetic_energy": "O 48%, Cu 44%"}, {"frequency_cm-1": 122, "symmetry": "Bg", "relative_intensity": null, "raman_active": true, "kinetic_energy": "O 75%, S 25%", "motion": "shifts SO₄ groups"}, {"frequency_cm-1": 128, "symmetry": "Bu (⊥ b)", "relative_intensity": 5, "raman_active": false, "kinetic_energy": "O 64%, Cu 18%"}, {"frequency_cm-1": 132, "symmetry": "Au (∥ b)", "relative_intensity": 0, "raman_active": false, "kinetic_energy": "Cu 51%, K 39%"}, {"frequency_cm-1": 154, "symmetry": "Ag", "relative_intensity": null, "raman_active": true, "kinetic_energy": "O 94%", "motion": "turns SO₄ groups"}, {"frequency_cm-1": 167, "symmetry": "Bu (⊥ b)", "relative_intensity": 2, "raman_active": false, "kinetic_energy": "K 80%"}, {"frequency_cm-1": 173, "symmetry": "Bg", "relative_intensity": null, "raman_active": true, "kinetic_energy": "O 96%", "motion": "turns SO₄ groups"}, {"frequency_cm-1": 174, "symmetry": "Au (∥ b)", "relative_intensity": 0, "raman_active": false, "kinetic_energy": "O 49%, Cu 34%, K 16%"}, {"frequency_cm-1": 184, "symmetry": "Bu (⊥ b)", "relative_intensity": 6, "raman_active": false, "kinetic_energy": "O 68%, K 16%"}, {"frequency_cm-1": 228, "symmetry": "Ag", "relative_intensity": null, "raman_active": true, "kinetic_energy": "O 73%, S 17%"}, {"frequency_cm-1": 232, "symmetry": "Au (∥ b)", "relative_intensity": 8, "raman_active": false, "kinetic_energy": "Cu 58%, O 35%"}, {"frequency_cm-1": 235, "symmetry": "Bu (⊥ b)", "relative_intensity": 2, "raman_active": false, "kinetic_energy": "Cu 75%, O 21%"}, {"frequency_cm-1": 241, "symmetry": "Ag", "relative_intensity": null, "raman_active": true, "kinetic_energy": "O 75%, S 18%"}, {"frequency_cm-1": 271, "symmetry": "Bg", "relative_intensity": null, "raman_active": true, "kinetic_energy": "O 96%", "motion": "turns SO₄ groups"}, {"frequency_cm-1": 283, "symmetry": "Bu (⊥ b)", "relative_intensity": 11, "raman_active": false, "kinetic_energy": "O 76%"}, {"frequency_cm-1": 313, "symmetry": "Au (∥ b)", "relative_intensity": 3, "raman_active": false, "kinetic_energy": "O 70%, Cu 25%"}, {"frequency_cm-1": 334, "symmetry": "Bu (⊥ b)", "relative_intensity": 2, "raman_active": false, "kinetic_energy": "Cu 49%, O 35%"}, {"frequency_cm-1": 416, "symmetry": "Ag", "relative_intensity": null, "raman_active": true, "kinetic_energy": "O 98%", "motion": "shifts OH groups"}, {"frequency_cm-1": 438, "symmetry": "Bg", "relative_intensity": null, "raman_active": true, "kinetic_energy": "O 99%", "motion": "bends SO₄ groups"}, {"frequency_cm-1": 466, "symmetry": "Au (∥ b)", "relative_intensity": 2, "raman_active": false, "kinetic_energy": "O 95%", "motion": "bends SO₄ groups"}, {"frequency_cm-1": 482, "symmetry": "Ag", "relative_intensity": null, "raman_active": true, "kinetic_energy": "O 93%", "motion": "bends SO₄ groups"}, {"frequency_cm-1": 483, "symmetry": "Bu (⊥ b)", "relative_intensity": 2, "raman_active": false, "kinetic_energy": "O 85%", "motion": "bends SO₄ groups"}, {"frequency_cm-1": 496, "symmetry": "Bg", "relative_intensity": null, "raman_active": true, "kinetic_energy": "O 94%", "motion": "shifts OH groups"}, {"frequency_cm-1": 526, "symmetry": "Bu (⊥ b)", "relative_intensity": 5, "raman_active": false, "kinetic_energy": "O 64%, Cu 35%", "motion": "shifts OH groups"}, {"frequency_cm-1": 573, "symmetry": "Bu (⊥ b)", "relative_intensity": 6, "raman_active": false, "kinetic_energy": "O 72%, S 25%", "motion": "bends SO₄ groups"}, {"frequency_cm-1": 573, "symmetry": "Ag", "relative_intensity": null, "raman_active": true, "kinetic_energy": "O 74%, S 24%", "motion": "bends SO₄ groups"}, {"frequency_cm-1": 593, "symmetry": "Au (∥ b)", "relative_intensity": 14, "raman_active": false, "kinetic_energy": "O 69%, Cu 25%", "motion": "shifts OH groups"}, {"frequency_cm-1": 612, "symmetry": "Ag", "relative_intensity": null, "raman_active": true, "kinetic_energy": "O 81%, S 15%", "motion": "bends SO₄ groups"}, {"frequency_cm-1": 613, "symmetry": "Bu (⊥ b)", "relative_intensity": 7, "raman_active": false, "kinetic_energy": "O 82%", "motion": "bends SO₄ groups"}, {"frequency_cm-1": 626, "symmetry": "Bg", "relative_intensity": null, "raman_active": true, "kinetic_energy": "O 73%, S 26%", "motion": "bends SO₄ groups"}, {"frequency_cm-1": 644, "symmetry": "Au (∥ b)", "relative_intensity": 11, "raman_active": false, "kinetic_energy": "O 68%, S 26%", "motion": "bends SO₄ groups"}, {"frequency_cm-1": 688, "symmetry": "Ag", "relative_intensity": null, "raman_active": true, "kinetic_energy": "H 77%, O 23%", "motion": "turns OH groups"}, {"frequency_cm-1": 732, "symmetry": "Bu (⊥ b)", "relative_intensity": 9, "raman_active": false, "kinetic_energy": "H 77%, O 19%", "motion": "turns OH groups"}, {"frequency_cm-1": 953, "symmetry": "Ag", "relative_intensity": null, "raman_active": true, "kinetic_energy": "O 91%", "motion": "stretches S–O"}, {"frequency_cm-1": 954, "symmetry": "Bu (⊥ b)", "relative_intensity": 20, "raman_active": false, "kinetic_energy": "O 92%", "motion": "stretches S–O"}, {"frequency_cm-1": 963, "symmetry": "Au (∥ b)", "relative_intensity": 100, "raman_active": false, "kinetic_energy": "O 62%, S 38%", "motion": "stretches S–O antisymmetrically"}, {"frequency_cm-1": 974, "symmetry": "Bg", "relative_intensity": null, "raman_active": true, "kinetic_energy": "O 60%, S 40%", "motion": "stretches S–O antisymmetrically"}, {"frequency_cm-1": 1032, "symmetry": "Bg", "relative_intensity": null, "raman_active": true, "kinetic_energy": "H 94%", "motion": "turns OH groups"}, {"frequency_cm-1": 1057, "symmetry": "Au (∥ b)", "relative_intensity": 3, "raman_active": false, "kinetic_energy": "H 90%", "motion": "turns OH groups"}, {"frequency_cm-1": 1078, "symmetry": "Ag", "relative_intensity": null, "raman_active": true, "kinetic_energy": "O 63%, S 37%", "motion": "stretches S–O antisymmetrically"}, {"frequency_cm-1": 1086, "symmetry": "Bu (⊥ b)", "relative_intensity": 92, "raman_active": false, "kinetic_energy": "O 61%, S 39%", "motion": "stretches S–O antisymmetrically"}, {"frequency_cm-1": 1195, "symmetry": "Bu (⊥ b)", "relative_intensity": 61, "raman_active": false, "kinetic_energy": "O 58%, S 41%", "motion": "stretches S–O antisymmetrically"}, {"frequency_cm-1": 1215, "symmetry": "Ag", "relative_intensity": null, "raman_active": true, "kinetic_energy": "O 56%, S 44%", "motion": "stretches S–O antisymmetrically"}, {"frequency_cm-1": 3611, "symmetry": "Bu (⊥ b)", "relative_intensity": 70, "raman_active": false, "kinetic_energy": "H 94%", "motion": "stretches O–H"}, {"frequency_cm-1": 3618, "symmetry": "Ag", "relative_intensity": null, "raman_active": true, "kinetic_energy": "H 94%", "motion": "stretches O–H"}]}, "structure": {"cell": {"a": 9.189, "b": 6.198, "c": 7.855, "beta": 119.87}, "sites": [["K", "2a", 0, 0, 0], ["Cu", "4f", 0.25, 0.25, 0.5], ["H", "4i", 0.2057, 0, 0.6951], ["S", "4i", 0.425, 0, 0.2125], ["O", "4i", 0.1683, 0, 0.5552], ["O", "4i", 0.3182, 0, 0.0008], ["O", "4i", 0.3271, 0, 0.3138], ["O", "8j", 0.0343, 0.3013, 0.2696]], "relaxed_in": "r²SCAN", "starting_structure": "a calculated one from the Materials Project"}, "ground_state": {"method": "r²SCAN", "program": "dft", "energy_above_hull_meV_per_atom": 33, "magnetic_order": "antiferromagnetic"}, "notes_on_the_results": {"notes": ["The second strongest line, at 1086 cm⁻¹, is 92% as strong as the strongest, so a small error could make them change places.", "The Born charges, as means over directions and each element's atoms, are 1.29 for K, 1.93 for Cu, 0.49 for H, 3.89 for S and −1.39 for O. A line's dipole needn't follow from the mean Born charges, since their principal values run from 1.25 to 2.84 for Cu, from 0.17 to 0.89 for H, from 2.93 to 4.45 for S and from −2.78 to −0.18 for O.", "The remaining notes are on the crystal's structure and ground state.", "In its magnetic order, a distortion strains the crystal by up to 2.1% and shifts atoms by up to 0.08 Å, which is averaged out in the structure that is given.", "Without a U, the gap in r²SCAN of a compound with moments on an open d shell can be several times too narrow."]}, "run_times": {"this_property": ["r²SCAN finite-difference Γ-point phonons with their ground state (34 atoms, 105 k-points, spin-polarised): 2.2 h on 16 vCPUs (AMD EPYC).", "r²SCAN single point with Berry-phase polarisation, 103 runs (34 atoms, 140 k-points, spin-polarised): 61 s to 2.1 min each on 16 vCPUs (AMD EPYC), summing to 2.4 h.", "HSE06 single point (34 atoms, 24 k-points, spin-polarised): 2.4 min on 16 vCPUs (AMD EPYC).", "HSE06 DFPT permittivity and Born charges with their ground state (34 atoms, 24 k-points, further k-points of its own for the field's response, spin-polarised): 16 min on 32 vCPUs (AMD EPYC).", "Together these used 83 vCPU-hours."]}}